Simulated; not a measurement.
{"series": "Ru(cymene)(chd)* + O* → Ru(chd)* + cyclo[C(CH(CH3)2)CH(O)CHC(CH3)CHCH]* (cymene is p-cymene, C10H14) (chd is 1,3-cyclohexadiene, C6H8) on Ru(0001)", "what_changes": "the layer that covers the face", "about": "These values are gathered from the members' own records, and the series may have further members that aren't given here. A pair of members is compared in the methods that have both. The methods disagree on it if two put it in opposite orders, each by more than any stated margin, and it's otherwise too close to tell if one is within that margin. Signs are counted likewise. A percentage is null where the mean size is within the margin. Agreement between methods doesn't show that they're right.", "quantities": [{"quantity": "the top above the reactants, in eV", "methods_and_checks": ["Plane-wave PAW DFT. rev-vdW-DF2 made the structures and vibrations, from starts that learned potentials proposed, and r²SCAN+rVV10, optB88-vdW and RPBE are single points on those structures. optB88-vdW is close kin to rev-vdW-DF2, so their agreement shows little. RPBE has no dispersion, so it binds large fragments too weakly, to the slab and to each other. A star marks what is adsorbed. Energies are electronic, with no zero-point energy unless they say so. PET-MAD ran with D3 dispersion. A covered cell keeps its whole layer, and no barrier to getting through that is counted. Against 15 barriers of small molecules on Ru, Rh, Ir and NiAl, derived from measurements (three are those of functionals that match molecular beams, one of them RPBE), the mean absolute error was 0.41 eV (46% of the mean size) in rev-vdW-DF2, 0.50 (55%) in r²SCAN+rVV10, 0.35 (39%) in optB88-vdW and 0.16 (18%) in RPBE. On average rev-vdW-DF2 put the 7 from the gas 0.56 eV (77%) too low, the 5 splittings on the surface 0.29 eV (31%) too low and the 3 recombinations 0.28 eV (22%) too high. In rev-vdW-DF2, 29 differences between them of over 0.2 eV (0.87 on average) were 58% off, and 86% had the right sign. So rev-vdW-DF2 missed our pass mark (0.2 eV and 25%, with differences under 50% off and 85% right in sign). RPBE met it. Trends between faces are barely tested. No measured case had a halogen, a precursor or a large ligand, or was on Mo or a silicide. That check is of clean faces. Among spectators only two values were checked, water's binding among O on Ru and CO's barrier to burning among O on Rh (with 0.44 of a layer, against the measured 0.5), and the mean absolute error was 0.18 eV (20% of the mean size) in rev-vdW-DF2, 0.33 (37%) in r²SCAN+rVV10, 0.18 (21%) in optB88-vdW and 0.27 (30%) in RPBE. These are too few for a pass."], "members": [{"member": "none", "note": "On the lowest proposed path DFT couldn't converge this step's saddle, so the barrier is only an estimate, which may be too high or too low.", "r²SCAN+rVV10": 1.66, "optB88-vdW": 1.5, "RPBE": 1.18}, {"member": "O*, 8 in the cell, or 5.0 a nm²", "note": "On the lowest proposed path DFT couldn't converge this step's saddle, so the barrier is only an estimate, which may be too high or too low.", "r²SCAN+rVV10": 1.65, "optB88-vdW": 1.79, "RPBE": 2.16}]}]}